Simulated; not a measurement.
{"formula": "IrSbXeF12", "space_group": "Cc", "property": "relaxed structure and formation energy", "method": {"name": "r²SCAN+rVV10", "program": "dft", "known_error": "On crystals of molecules or chains in our tests, it missed measured formation enthalpies by 0.07 eV per atom and volumes by 3% on average; but in 131 F-rich crystals, r²SCAN+rVV10, mostly without a U, made every volume smaller than the measured one, by 6% on average. Its competing phases and elements may have used any of our builds. Put on one zero, their energies agreed within 0.13 meV per atom in nine of ten, but about one magnetic run in fifty ended in another state."}, "notes": ["The values with spin–orbit coupling rest on a further run, with no atom moved and the spins started along c. All the others leave it out.", "The hull is built from a list of measured and predicted phases of these elements, in the same method. Most of those were relaxed by a learned potential and then loosely by DFT, which in a few left the potential's cell as it was.", "In our tests the cohesive energies of 22 transition metals missed by 0.4 eV per atom on average, and a compound carries its elements' errors in proportion.", "The cohesive energy is relative to free atoms, and not to free molecules.", "A label such as F1 counts that element's sites, in the structure's order.", "Our list of phases has no other structure of this formula, so none was compared.", "Its two gaps alone don't show whether spin–orbit coupling has inverted the bands.", "Without a U, the gap in r²SCAN+rVV10 of a compound with moments on an open d shell can be several times too narrow.", "With spin–orbit coupling a gap in r²SCAN+rVV10 is usually too narrow, unless the bands are inverted, so it needn't be nearer the real one than the gap without.", "The magnetic orders were compared without spin–orbit coupling, which is strong on Ir, and can change which is lowest.", "r²SCAN+rVV10 can choose the wrong magnetic order, or give one to a crystal that really has none."], "caution": "Some of these results are doubtful; see the notes after them.", "values": {"formation_energy_eV_per_atom": -1.79, "energy_above_hull_meV_per_atom": 39, "cohesive_energy_eV_per_atom": 3.19, "band_gap_eV": 0.74, "gap_is_direct": true, "least_direct_gap_eV": 0.74, "density_g_per_cm3": 4.83, "volume_Å3_per_atom": 15.44, "magnetic_order": "antiferromagnetic", "kind_of_order_is_decided_in_this_method": true, "net_moment_μB_per_formula_unit": 0.0, "formation_energy_with_spin_orbit_eV_per_atom": -1.797, "band_gap_with_spin_orbit_eV": 0.44, "dimensions_of_bonding": 0, "is_polar": true, "nearest_neighbours_Å": {"Ir–F": 1.84, "Sb–F": 1.87, "Xe–F": 1.92}, "neighbours": {"Ir": "6 F at 1.84 to 2.01 Å [IrF₆ octahedron, angles 87 to 94°]", "Sb": "6 F (3 at 1.87, 2 at 1.88 and 1 at 2.06 Å) [SbF₆ octahedron, uneven bonds, angles 85 to 96°]", "Xe": "2 F at 1.92 and 2.23 Å (177° apart)", "F1, F2, F5, F9 and F10": "1 Sb at 1.87 to 1.88 Å", "F3, F4, F11 and F12": "1 Ir at 1.84 to 1.86 Å", "F6": "1 Xe at 1.92 Å", "F7": "1 Ir at 1.98 Å and 1 Xe at 2.23 Å (Ir–F–Xe 125°)", "F8": "1 Ir at 2.01 Å and 1 Sb at 2.06 Å (Ir–F–Sb 135°)"}, "shortest_distances_of_other_pairs_Å": {"Ir–Sb": 3.76}, "lowest_mixture_of_other_formulas": [{"formula": "Sb2XeF12", "space_group": "P2_1", "share_of_atoms": 0.5, "formation_energy_eV_per_atom": -2.111}, {"formula": "IrF6", "space_group": "Pnma", "share_of_atoms": 0.467, "formation_energy_eV_per_atom": -1.646, "structure_is_from": "the Materials Project"}, {"formula": "Xe", "space_group": "P6_3/mmc", "share_of_atoms": 0.033, "formation_energy_eV_per_atom": -0.171, "structure_is_from": "the Materials Project"}], "energy_above_that_mixture_meV_per_atom": 39}, "structure": {"cell": {"a": 5.693, "b": 20.453, "c": 7.958, "beta": 89.72}, "sites": [["Ir", "4a", 0, 0.2504, 0], ["Sb", "4a", 0.2447, 0.416, 0.4169], ["Xe", "4a", 0.2448, 0.0848, 0.4175], ["F", "4a", 0.0132, 0.3908, 0.2635], ["F", "4a", 0.0139, 0.4247, 0.584], ["F", "4a", 0.2193, 0.3177, 0.0054], ["F", "4a", 0.2383, 0.1885, 0.9838], ["F", "4a", 0.2394, 0.4948, 0.8615], ["F", "4a", 0.2409, -0.0008, 0.3183], ["F", "4a", 0.2403, 0.1859, 0.5223], ["F", "4a", 0.2524, 0.3193, 0.4897], ["F", "4a", 0.4717, 0.392, 0.2572], ["F", "4a", 0.4788, 0.428, 0.5791], ["F", "4a", 0.4769, 0.2412, 0.2705], ["F", "4a", 0.4941, 0.2587, 0.7299]], "relaxed_in": "r²SCAN+rVV10", "before_relaxation": {"source": "a calculated one from the Materials Project", "space_group": "Cc", "cell": {"a": 6.172, "b": 21.661, "c": 8.253, "beta": 90.13}, "sites": [["Ir", "4a", 0, 0.2462, 0], ["Sb", "4a", 0.2435, 0.4171, 0.4346], ["Xe", "4a", 0.2473, 0.095, 0.4347], ["F", "4a", 0.0151, 0.401, 0.2856], ["F", "4a", 0.0409, 0.4112, 0.6072], ["F", "4a", 0.2042, 0.3092, 0.0407], ["F", "4a", 0.2228, 0.1889, 0.9577], ["F", "4a", 0.2231, 0.4956, 0.9201], ["F", "4a", 0.2251, 0.0104, 0.3394], ["F", "4a", 0.2598, 0.1931, 0.5404], ["F", "4a", 0.2714, 0.3192, 0.4569], ["F", "4a", 0.4442, 0.4086, 0.2614], ["F", "4a", 0.473, 0.4194, 0.5886], ["F", "4a", 0.4846, 0.2314, 0.2817], ["F", "4a", 0.4937, 0.2754, 0.7198]]}}, "notes_on_the_results": {"notes": ["DFT reaches this structure both by itself and after a learned potential has taken the relaxation's first steps. No distortion of lower symmetry was looked for, except any that an order of spins or orbitals brings, so the crystal may be unstable against one.", "The crystal's relaxation moved far from the starting structure.", "Through its 6 F, Ir shares a corner with 1 Sb. Through its 6 F, Sb shares a corner with 1 Ir. That count leaves out Xe.", "The strongest bonds, judged by their lengths, form separate IrSbXeF₁₂ groups, and the shortest contact between those is F–F at 2.72 Å.", "The formation energy is relative to fcc Ir, rhombohedral Sb, Xe atoms and F₂ molecules.", "The band gap is direct, at the zone-boundary point k = (0.5, 0.5, 0.5). The valence bands are as high at the zone-boundary point k = (0.5, 0.5, 0), to within 0.01 eV. The conduction bands are as low at the zone-boundary point k = (0, 0, 0.5), to within 0.01 eV. Here k is in the reciprocal axes of the conventional cell."]}, "run_times": {"relaxation_and_ground_state": ["The learned potential PET-MAD, first guess at the structure, which DFT may not use (30 atoms): 18 s on 4 vCPUs (AMD EPYC).", "r²SCAN+rVV10 single point, 20 runs: from 12 s (30 atoms, 40 k-points, light settings) to 84 s (60 atoms, 20 k-points, spin-polarised, light settings) on 16 vCPUs, summing to 12 min.", "r²SCAN+rVV10 relaxation, 7 runs (30 atoms, spin-polarised): from 29 s (24 k-points, 2 steps) to 2.5 min (36 k-points, 15 steps) on 16 vCPUs, summing to 10 min.", "r²SCAN+rVV10 single point with band energies, 3 runs (30 atoms, spin-polarised): from 29 s (36 k-points, bands at 16 k-points) to 3.2 min (108 k-points, bands at 153 k-points) on 16 vCPUs, summing to 5.5 min.", "r²SCAN+rVV10+SOC single point with band energies, 3 runs (30 atoms, 36 k-points): from 87 s (with a search for the band edges over many further k-points) to 1.7 min (bands at 16 k-points) on 16 vCPUs (AMD EPYC), summing to 4.6 min.", "Together these used 8.6 vCPU-hours."]}}